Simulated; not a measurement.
{"formula": "ScCo6Ge6", "space_group": "P-62m", "property": "vacancy", "of": {"defect": "Ge vacancy", "charge": 0}, "method": {"name": "r²SCAN supercell, relaxed in a fixed cell", "program": "dft", "known_error": "In 25 pure metals the vacancy's energy was 0.3 eV from the measured one on average and up to 1.1 eV off; no alloy or metallic compound was checked, and of magnetic compounds only two oxides, whose O vacancies were 0.3 and 0.9 eV too high."}, "notes": ["An element's sites are numbered in the order in which the structure lists them.", "The remaining notes are on the crystal's structure and ground state.", "r²SCAN puts the magnetic metals Cr, Fe and Co too low in energy beside many of their compounds, so one that has been made can seem unstable, most of all where that element is among its competing phases."], "caution": "Some of these results are doubtful; see the notes after them.", "structure": {"cell": {"a": 5.004, "c": 7.693}, "sites": [["Sc", "1a", 0, 0, 0], ["Co", "6i", 0.4746, 0, 0.2495], ["Ge", "2c", "1/3", "2/3", 0], ["Ge", "2d", "1/3", "2/3", 0.5], ["Ge", "2e", 0, 0, 0.3407]], "relaxed_in": "r²SCAN", "starting_structure": "a calculated one from the Materials Project"}, "values": {"formation_energy_with_its_atom_put_in_its_element_eV": null, "element_as": null, "change_of_net_moment_muB": null}, "ground_state": {"method": "r²SCAN", "program": "dft", "energy_above_hull_meV_per_atom": 31, "magnetic_order": "antiferromagnetic"}, "notes_on_the_results": {"notes": ["Another defect let the crystal relax to a form that is 4 meV per atom lower, so the crystal may be unstable, though in a metal so small a gain may come from the sampling of k-points.", "Its energy isn't settled. It changes the moments of atoms over 5.0 Å away by up to 0.8 μB, so the supercell has left the crystal's magnetic state. In a supercell of 104 atoms that repeats every 11.6 Å, the calculation gave 1.01 eV for the vacancy on Ge3, against Ge (space group Fd-3m). The cell's net moment changed by 0.29 μB. A lone vacancy's energy in this crystal may be very different, so nothing here counts as a value. A learned potential (PET-OMat) gave DFT its first guess.", "The remaining notes are on the crystal's structure and ground state.", "The crystal's relaxation began in space group P6/mmm with 13 atoms in the primitive cell, and didn't keep that symmetry.", "DFT often gives a metal weak moments that the real one lacks, so this one's may not be real."]}, "run_times": {"this_property": ["The learned potential PET-OMat, relaxations of a supercell with a vacancy (103 atoms, 3 defect positions): 69 s on 16 vCPUs (AMD EPYC).", "r²SCAN relaxation in a fixed cell, 6 runs (16 k-points, spin-polarised): from 16 min to 66 min (both of those: 103 atoms, 5 steps) on 16 vCPUs (Intel Xeon), summing to 3.6 h.", "r²SCAN single point, 6 runs (spin-polarised): from 2.3 min (26 atoms, 64 k-points) to 34 min (103 atoms, 16 k-points) on 16 vCPUs (Intel Xeon), summing to 1.7 h.", "r²SCAN single point (103 atoms, 5×5×5 k-mesh, spin-polarised): 28 min on 32 vCPUs (Intel Xeon).", "Together these used 100 vCPU-hours.", "Its runs, timed or not, include those on the perfect crystal, but not any shared ones behind its element's energy."]}}